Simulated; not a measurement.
{"material": "MoO₃ on MgAl₂S₄", "family": "stacked monolayers of unlike semiconductors", "design": {"first": "MgAl2S4", "second": "MoO3"}, "what": "The band offsets of one monolayer on another. The barrier for an electron is the second sheet's conduction edge less the first's, and for a hole the first's valence edge less the second's. Where a sheet's two faces are of different elements, the one named last faces the other sheet. A polar sheet's free structure may be given either way up. No sheet's stability was tested. Structures are Cartesian, in Å.", "method": "The programs are VASP 6.6.1 (our patched build r9) and our DFT code, both without spin polarisation. Each free sheet is relaxed in r²SCAN+rVV10 in VASP, within its structure type, after a rough relaxation in PBEsol. Its band edges against the vacuum are from HSE06 in VASP, plus a shift by spin–orbit coupling. Its r²SCAN edges, which are given for comparison, are also VASP's, without the coupling. For MgAl₂S₄, the spin–orbit shift is from r²SCAN in VASP. For MoO₃, the spin–orbit shift is from r²SCAN in VASP. A slightly strained common cell gives the spacing, the binding and the dipole that joining makes, which is added to the offsets. The stack is relaxed in r²SCAN+rVV10 in VASP, with no dipole correction, and then in our DFT code, with a dipole correction, to forces of 0.03 eV/Å. Its binding and dipole are from single points in r²SCAN+rVV10 in our DFT code, with a dipole correction and without spin–orbit coupling. The common cell stands for a twisted or incommensurate stack, on which the spacing and binding depend. The sheets' mixing of states and screening of each other are left out, as are excitons, and an alloy is one ordered cell. The check against measurements used only VASP, with spin–orbit shifts from r²SCAN, so the steps in our DFT code are untested against measurement.", "check_against_measurements": {"summary": "No barrier for electrons was scored against a measurement in this family. Five between dichalcogenides of Mo, W or Pt were missed by 0.07 eV on average (Baranowski 2017, Li 2021, Catanzaro 2023, Zhao 2024, Zhang 2025). The one that was found for another sheet, from MoS₂ into BN, is converted from two measurements for holes that disagree (Xing 2020, Huberich 2026), and the calculation is 1.3 eV under their mean. The barrier for holes failed its check, mostly through doubtful measurements that it missed by up to 2.8 eV, as from WSe₂ into SnS₂ (Zribi 2019). It was 0.4 to 0.5 eV too small into BN from three dichalcogenides (Ulstrup 2019, Sushko 2020, Magorrian 2022), and 0.4 too large from MoSe₂ into PbI₂ (Xiao 2020). From WS₂ into GaS it is 0.97 eV, against 0.58 for stoichiometric GaS and 0.92 for a sulphur-poor film (Lu 2021). The least change below is a guess from those misses. No binding energy was checked.", "properties": {"barrier for electrons": {"bar": "unchecked", "least_change_taken_as_resolved": "0.6 eV"}}, "failed": {"barrier for holes": "an error in a change of 1.12 eV, against a bar of 0.35 and 1.07 for predicting no change, mostly through three doubtful measurements among nine"}}, "caution": "Some of these results are doubtful; see the notes after them.", "first": {"name": "MgAl2S4", "formula": "MgAl2S4", "structure_type": "octahedra between two planes of tetrahedra", "edges_against_the_facing_vacuum_eV": {"r2SCAN": {"valence": -5.553, "conduction": -3.004}, "HSE06": {"valence": -5.929, "conduction": -2.881}, "HSE06_with_spin_orbit_shift": {"valence": -5.899, "conduction": -2.881}}, "edges_in_this_cell's_zone": ["Γ", "M"], "gap_eV": 3.018, "least_direct_gap_eV": 3.237, "vacuum_rise_from_far_to_facing_side_eV": -0.0, "before_relaxing": {"symbols": ["Mg", "S", "Al", "S", "Al", "S", "S"], "cell": [[3.715232, 0.0, 0.0], [-1.857616, 3.217485, 0.0], [0.0, 0.0, 23.038373]], "positions": [[0.0, 0.0, 11.519186], [-0.0, 2.14499, 10.138035], [-0.0, 2.14499, 7.967679], [1.857616, 1.072495, 12.900337], [1.857616, 1.072495, 15.070693], [0.0, 0.0, 7.0], [0.0, 0.0, 16.038372]]}, "relaxed": {"symbols": ["Mg", "S", "Al", "S", "Al", "S", "S"], "cell": [[3.6778, 0.0, 0.0], [-1.8389, 3.185068, 0.0], [0.0, 0.0, 22.991426]], "positions": [[0.0, 0.0, 11.495713], [-0.0, 2.123379, 10.111002], [-0.0, 2.123379, 7.956874], [1.8389, 1.061689, 12.880424], [1.8389, 1.061689, 15.034552], [0.0, 0.0, 7.0], [0.0, 0.0, 15.991426]]}}, "second": {"name": "MoO3", "formula": "MoO3", "structure_type": "a double layer of distorted octahedra, as in α-MoO₃", "edges_against_the_facing_vacuum_eV": {"r2SCAN": {"valence": -8.872, "conduction": -6.752}, "HSE06": {"valence": -9.577, "conduction": -6.537}, "HSE06_with_spin_orbit_shift": {"valence": -9.576, "conduction": -6.539}}, "edges_in_this_cell's_zone": ["1.18 Å⁻¹ from Γ", "Γ"], "gap_eV": 3.037, "least_direct_gap_eV": 4.009, "vacuum_rise_from_far_to_facing_side_eV": 0.0, "before_relaxing": {"symbols": ["Mo", "O", "Mo", "O", "O", "O", "O", "O"], "cell": [[3.697, 0.0, 0.0], [0.0, 3.962, 0.0], [0.0, 0.0, 20.131664]], "positions": [[2.77275, 0.33677, 8.661814], [0.92425, 0.007528, 9.180178], [0.92425, 3.62523, 11.46985], [2.77275, 2.064598, 8.844766], [2.77275, 3.954472, 10.951486], [2.77275, 0.137878, 7.0], [0.92425, 1.897402, 11.286898], [0.92425, 3.824122, 13.131664]]}, "relaxed": {"symbols": ["Mo", "O", "Mo", "O", "O", "O", "O", "O"], "cell": [[3.667456, 0.0, 0.0], [0.0, 3.869042, 0.0], [0.0, 0.0, 20.28206]], "positions": [[2.750592, 0.274775, 8.664203], [0.916864, -0.008938, 9.208297], [0.916864, 3.594267, 11.617857], [2.750592, 2.016158, 8.907347], [2.750592, 3.877981, 11.073763], [2.750592, 0.137894, 7.0], [0.916864, 1.852884, 11.374713], [0.916864, 3.731148, 13.28206]]}}, "alignment": null, "barriers_from_first_into_second_eV": null, "stack": {"principal_strains": [[0.0062, -0.0014], [0.0014, -0.0061]], "spacing_A": 2.919, "rigid_binding_meV_per_A2": 11.46, "rise_of_second_sheet_by_the_dipole_eV": null, "before_relaxing": {"symbols": ["Mg", "S", "Al", "S", "Al", "S", "S", "Mg", "S", "Al", "S", "Al", "S", "S", "Mg", "S", "Al", "S", "Al", "S", "S", "Mg", "S", "Al", "S", "Al", "S", "S", "Mg", "S", "Al", "S", "Al", "S", "S", "Mg", "S", "Al", "S", "Al", "S", "S", "Mg", "S", "Al", "S", "Al", "S", "S", "Mg", "S", "Al", "S", "Al", "S", "S", "Mg", "S", "Al", "S", "Al", "S", "S", "Mg", "S", "Al", "S", "Al", "S", "S", "Mg", "S", "Al", "S", "Al", "S", "S", "Mg", "S", "Al", "S", "Al", "S", "S", "Mo", "O", "Mo", "O", "O", "O", "O", "O", "Mo", "O", "Mo", "O", "O", "O", "O", "O", "Mo", "O", "Mo", "O", "O", "O", "O", "O", "Mo", "O", "Mo", "O", "O", "O", "O", "O", "Mo", "O", "Mo", "O", "O", "O", "O", "O", "Mo", "O", "Mo", "O", "O", "O", "O", "O", "Mo", "O", "Mo", "O", "O", "O", "O", "O", "Mo", "O", "Mo", "O", "O", "O", "O", "O", "Mo", "O", "Mo", "O", "O", "O", "O", "O", "Mo", "O", "Mo", "O", "O", "O", "O", "O"], "cell": [[7.345263, 0.0, 0.0], [-1e-06, 19.228168, 0.0], [0.0, 0.0, 32.324486]], "positions": [[5.508947, 3.204695, 11.495713], [3.672631, 2.136463, 10.111002], [3.672631, 2.136463, 7.956874], [3.672632, 4.272926, 12.880424], [3.672632, 4.272926, 15.034552], [5.508947, 3.204695, 7.0], [5.508947, 3.204695, 15.991426], [3.672632, 0.0, 11.495713], [1.836315, 18.159936, 10.111002], [1.836315, 18.159936, 7.956874], [1.836316, 1.068232, 12.880424], [1.836316, 1.068232, 15.034552], [3.672632, 0.0, 7.0], [3.672632, 0.0, 15.991426], [5.508947, 9.614084, 11.495713], [3.672631, 8.545852, 10.111002], [3.672631, 8.545852, 7.956874], [3.672631, 10.682316, 12.880424], [3.672631, 10.682316, 15.034552], [5.508947, 9.614084, 7.0], [5.508947, 9.614084, 15.991426], [3.672631, 6.409389, 11.495713], [1.836315, 5.341158, 10.111002], [1.836315, 5.341158, 7.956874], [1.836316, 7.477621, 12.880424], [1.836316, 7.477621, 15.034552], [3.672631, 6.409389, 7.0], [3.672631, 6.409389, 15.991426], [1.836316, 3.204695, 11.495713], [-0.0, 2.136463, 10.111002], [-0.0, 2.136463, 7.956874], [0.0, 4.272926, 12.880424], [0.0, 4.272926, 15.034552], [1.836316, 3.204695, 7.0], [1.836316, 3.204695, 15.991426], [0.0, 0.0, 11.495713], [5.508946, 18.159936, 10.111002], [5.508946, 18.159936, 7.956874], [5.508948, 1.068232, 12.880424], [5.508948, 1.068232, 15.034552], [0.0, 0.0, 7.0], [0.0, 0.0, 15.991426], [5.508947, 16.023473, 11.495713], [3.672631, 14.955242, 10.111002], [3.672631, 14.955242, 7.956874], [3.672631, 17.091705, 12.880424], [3.672631, 17.091705, 15.034552], [5.508947, 16.023473, 7.0], [5.508947, 16.023473, 15.991426], [3.672631, 12.818779, 11.495713], [1.836315, 11.750547, 10.111002], [1.836315, 11.750547, 7.956874], [1.836316, 13.88701, 12.880424], [1.836316, 13.88701, 15.034552], [3.672631, 12.818779, 7.0], [3.672631, 12.818779, 15.991426], [1.836315, 9.614084, 11.495713], [-1e-06, 8.545852, 10.111002], [-1e-06, 8.545852, 7.956874], [-0.0, 10.682316, 12.880424], [-0.0, 10.682316, 15.034552], [1.836315, 9.614084, 7.0], [1.836315, 9.614084, 15.991426], [-0.0, 6.409389, 11.495713], [5.508947, 5.341158, 10.111002], [5.508947, 5.341158, 7.956874], [5.508947, 7.477621, 12.880424], [5.508947, 7.477621, 15.034552], [-0.0, 6.409389, 7.0], [-0.0, 6.409389, 15.991426], [1.836315, 16.023473, 11.495713], [-1e-06, 14.955242, 10.111002], [-1e-06, 14.955242, 7.956874], [-0.0, 17.091705, 12.880424], [-0.0, 17.091705, 15.034552], [1.836315, 16.023473, 7.0], [1.836315, 16.023473, 15.991426], [-0.0, 12.818779, 11.495713], [5.508947, 11.750547, 10.111002], [5.508947, 11.750547, 7.956874], [5.508947, 13.88701, 12.880424], [5.508947, 13.88701, 15.034552], [-0.0, 12.818779, 7.0], [-0.0, 12.818779, 15.991426], [3.064474, 0.443113, 23.660283], [1.228157, 19.389284, 23.116189], [1.228158, 3.742521, 20.706629], [3.064474, 2.17396, 23.417139], [3.064474, 4.024519, 21.250723], [3.064474, 0.30706, 25.324486], [1.228158, 2.011674, 20.949773], [1.228158, 3.878574, 19.042426], [3.064474, 4.288746, 23.660283], [1.228158, 4.00675, 23.116189], [1.228158, 7.588155, 20.706629], [3.064473, 6.019593, 23.417139], [3.064473, 7.870152, 21.250723], [3.064474, 4.152693, 25.324486], [1.228158, 5.857307, 20.949773], [1.228158, 7.724207, 19.042426], [3.064473, 8.13438, 23.660283], [1.228158, 7.852383, 23.116189], [1.228158, 11.433788, 20.706629], [3.064473, 9.865227, 23.417139], [3.064473, 11.715786, 21.250723], [3.064473, 7.998327, 25.324486], [1.228158, 9.702941, 20.949773], [1.228158, 11.569841, 19.042426], [3.064473, 11.980013, 23.660283], [1.228158, 11.698017, 23.116189], [1.228157, 15.279422, 20.706629], [3.064473, 13.710861, 23.417139], [3.064473, 15.561419, 21.250723], [3.064473, 11.84396, 25.324486], [1.228157, 13.548574, 20.949773], [1.228157, 15.415475, 19.042426], [3.064473, 15.825647, 23.660283], [1.228157, 15.54365, 23.116189], [1.228157, 19.125055, 20.706629], [3.064473, 17.556494, 23.417139], [3.064474, 0.178885, 21.250723], [3.064473, 15.689594, 25.324486], [1.228157, 17.394208, 20.949773], [1.228157, 19.261108, 19.042426], [6.737105, 0.443113, 23.660283], [4.900789, 19.389284, 23.116189], [4.900789, 3.742521, 20.706629], [6.737105, 2.17396, 23.417139], [6.737105, 4.024519, 21.250723], [6.737105, 0.30706, 25.324486], [4.900789, 2.011674, 20.949773], [4.900789, 3.878574, 19.042426], [6.737105, 4.288746, 23.660283], [4.900789, 4.00675, 23.116189], [4.900789, 7.588155, 20.706629], [6.737105, 6.019593, 23.417139], [6.737105, 7.870152, 21.250723], [6.737105, 4.152693, 25.324486], [4.900789, 5.857307, 20.949773], [4.900789, 7.724207, 19.042426], [6.737105, 8.13438, 23.660283], [4.900789, 7.852383, 23.116189], [4.900789, 11.433788, 20.706629], [6.737105, 9.865227, 23.417139], [6.737105, 11.715786, 21.250723], [6.737105, 7.998327, 25.324486], [4.900789, 9.702941, 20.949773], [4.900789, 11.569841, 19.042426], [6.737105, 11.980013, 23.660283], [4.900789, 11.698017, 23.116189], [4.900789, 15.279422, 20.706629], [6.737105, 13.710861, 23.417139], [6.737105, 15.561419, 21.250723], [6.737105, 11.84396, 25.324486], [4.900789, 13.548574, 20.949773], [4.900789, 15.415475, 19.042426], [6.737105, 15.825647, 23.660283], [4.900789, 15.54365, 23.116189], [4.900789, 19.125055, 20.706629], [6.737105, 17.556494, 23.417139], [6.737105, 0.178885, 21.250723], [6.737105, 15.689594, 25.324486], [4.900789, 17.394208, 20.949773], [4.900789, 19.261108, 19.042426]]}, "relaxed": {"symbols": ["Mg", "S", "Al", "S", "Al", "S", "S", "Mg", "S", "Al", "S", "Al", "S", "S", "Mg", "S", "Al", "S", "Al", "S", "S", "Mg", "S", "Al", "S", "Al", "S", "S", "Mg", "S", "Al", "S", "Al", "S", "S", "Mg", "S", "Al", "S", "Al", "S", "S", "Mg", "S", "Al", "S", "Al", "S", "S", "Mg", "S", "Al", "S", "Al", "S", "S", "Mg", "S", "Al", "S", "Al", "S", "S", "Mg", "S", "Al", "S", "Al", "S", "S", "Mg", "S", "Al", "S", "Al", "S", "S", "Mg", "S", "Al", "S", "Al", "S", "S", "Mo", "O", "Mo", "O", "O", "O", "O", "O", "Mo", "O", "Mo", "O", "O", "O", "O", "O", "Mo", "O", "Mo", "O", "O", "O", "O", "O", "Mo", "O", "Mo", "O", "O", "O", "O", "O", "Mo", "O", "Mo", "O", "O", "O", "O", "O", "Mo", "O", "Mo", "O", "O", "O", "O", "O", "Mo", "O", "Mo", "O", "O", "O", "O", "O", "Mo", "O", "Mo", "O", "O", "O", "O", "O", "Mo", "O", "Mo", "O", "O", "O", "O", "O", "Mo", "O", "Mo", "O", "O", "O", "O", "O"], "cell": [[7.345263, 0.0, 0.0], [-1e-06, 19.228168, 0.0], [0.0, 0.0, 32.309827]], "positions": [[5.574858, 3.301063, 11.535116], [3.737248, 2.224797, 10.137167], [3.735883, 2.235784, 7.981361], [3.740902, 4.373425, 12.916205], [3.746863, 4.353884, 15.084209], [5.572119, 3.317939, 7.039925], [5.586923, 3.27081, 15.995958], [3.73523, 19.319865, 11.513283], [1.900016, 18.234428, 10.134255], [1.899977, 18.254643, 7.979517], [1.896834, 1.171327, 12.879211], [1.891639, 1.154847, 15.044858], [3.736139, 0.10153, 7.026437], [3.723512, 19.324222, 15.984059], [5.573187, 9.709161, 11.615356], [3.736361, 8.633782, 10.212955], [3.735791, 8.642047, 8.054633], [3.737713, 10.792278, 12.987313], [3.739641, 10.778626, 15.158127], [5.572025, 9.710645, 7.100696], [5.577633, 9.694907, 16.092511], [3.736187, 6.507683, 11.584165], [1.900539, 5.436181, 10.1754], [1.90003, 5.440964, 8.017632], [1.898633, 7.578985, 12.973468], [1.893826, 7.560775, 15.14504], [3.736185, 6.520472, 7.076921], [3.728002, 6.467903, 16.062382], [1.902226, 3.301062, 11.535121], [7.409889, 2.224794, 10.137168], [7.408514, 2.235784, 7.981362], [0.068263, 4.373425, 12.916205], [0.074232, 4.353884, 15.08421], [1.899488, 3.317941, 7.039924], [1.914292, 3.270812, 15.995958], [0.062601, 19.319858, 11.513297], [5.57265, 18.234429, 10.134257], [5.572609, 18.254643, 7.979518], [5.569464, 1.171325, 12.879212], [5.564271, 1.154847, 15.044858], [0.063509, 0.101531, 7.026436], [7.396142, 19.324223, 15.984058], [5.575467, 16.112233, 11.544705], [3.737848, 15.023328, 10.171878], [3.735857, 15.045363, 8.015019], [3.741468, 17.204672, 12.892673], [3.7454, 17.195369, 15.058322], [5.572124, 16.110172, 7.051126], [5.585958, 16.143255, 16.007873], [3.735023, 12.911018, 11.594414], [1.899428, 11.824469, 10.210605], [1.899436, 11.842175, 8.052901], [1.897581, 14.000391, 12.950723], [1.896399, 13.99123, 15.120185], [3.735639, 12.903474, 7.087373], [3.72934, 12.927352, 16.07453], [1.900557, 9.709156, 11.615385], [0.063736, 8.633782, 10.212955], [0.063163, 8.642046, 8.054633], [0.065077, 10.792276, 12.987313], [0.067009, 10.778627, 15.158127], [1.899393, 9.710647, 7.100695], [1.905001, 9.694907, 16.09251], [0.063555, 6.507678, 11.584164], [5.57317, 5.43618, 10.175401], [5.572663, 5.440965, 8.017633], [5.571265, 7.578995, 12.973464], [5.566458, 7.560775, 15.145035], [0.063555, 6.520471, 7.076918], [7.400633, 6.467902, 16.062383], [1.902836, 16.112231, 11.544699], [7.410479, 15.023329, 10.171878], [0.063226, 15.045364, 8.015019], [0.068837, 17.204667, 12.892676], [0.072767, 17.195367, 15.058324], [1.899493, 16.110172, 7.051129], [1.913325, 16.143253, 16.007873], [0.062394, 12.911018, 11.594411], [5.572056, 11.824477, 10.210604], [5.572068, 11.842177, 8.052898], [5.570213, 14.00039, 12.950722], [5.569031, 13.99123, 15.120185], [0.063009, 12.903472, 7.087374], [7.401971, 12.927352, 16.074529], [3.018236, 0.319484, 23.570912], [1.176167, 0.060858, 23.019893], [1.126623, 3.677918, 20.638176], [2.999107, 2.063762, 23.327569], [2.976493, 3.920161, 21.180032], [3.023028, 0.184808, 25.230363], [1.159105, 1.925504, 20.849954], [1.087458, 3.838691, 18.975565], [2.977839, 4.167531, 23.581133], [1.146595, 3.905734, 23.032863], [1.179103, 7.519973, 20.617142], [2.99384, 5.910606, 23.330873], [3.008489, 7.768772, 21.156191], [2.97373, 4.035958, 25.240954], [1.160777, 5.774879, 20.877631], [1.198622, 7.635197, 18.949049], [3.007461, 8.015052, 23.569188], [1.168594, 7.754619, 23.021812], [1.169627, 11.365354, 20.610384], [3.00147, 9.756806, 23.310919], [3.002677, 11.608373, 21.150995], [3.009894, 7.893626, 25.229642], [1.165246, 9.615313, 20.842695], [1.176354, 11.503212, 18.943903], [3.002201, 11.856933, 23.565601], [1.164603, 11.595572, 23.017055], [1.130962, 15.201212, 20.624048], [2.995352, 13.601356, 23.320146], [2.979516, 15.452933, 21.161637], [3.00307, 11.724206, 25.225149], [1.157729, 13.454576, 20.875013], [1.100364, 15.304756, 18.956745], [2.980391, 15.703014, 23.573262], [1.148754, 15.443541, 23.025637], [1.19807, 19.052138, 20.61846], [2.996787, 17.44609, 23.318618], [3.019463, 0.071438, 21.160362], [2.976912, 15.5764, 25.233264], [1.163875, 17.301626, 20.847205], [1.238806, -0.042732, 18.953263], [6.690866, 0.319479, 23.570913], [4.848803, 0.060858, 23.019895], [4.799256, 3.677916, 20.638226], [6.67174, 2.063761, 23.327578], [6.649121, 3.920161, 21.180016], [6.695663, 0.1848, 25.23037], [4.831738, 1.925511, 20.849948], [4.760081, 3.838696, 18.97551], [6.650459, 4.167529, 23.581139], [4.819224, 3.905735, 23.032866], [4.851739, 7.519977, 20.61716], [6.666467, 5.910589, 23.330875], [6.681125, 7.768772, 21.156201], [6.646368, 4.035959, 25.240971], [4.833407, 5.774884, 20.877629], [4.87126, 7.635196, 18.949042], [6.680082, 8.015043, 23.569081], [4.841219, 7.754621, 23.021799], [4.842256, 11.365355, 20.61038], [6.674114, 9.756822, 23.310917], [6.67529, 11.608371, 21.150998], [6.682394, 7.893548, 25.229638], [4.837877, 9.61531, 20.842692], [4.848982, 11.503206, 18.943895], [6.674844, 11.856936, 23.56561], [4.837229, 11.595539, 23.017202], [4.803595, 15.201216, 20.624052], [6.667978, 13.601343, 23.320146], [6.652151, 15.452932, 21.161647], [6.675724, 11.724215, 25.225143], [4.830362, 13.454574, 20.875018], [4.773002, 15.304751, 18.956739], [6.653021, 15.703012, 23.573251], [4.821381, 15.443542, 23.025638], [4.870707, 19.052127, 20.618455], [6.669415, 17.446095, 23.318611], [6.692084, 0.071438, 21.160358], [6.649541, 15.576382, 25.233252], [4.836505, 17.301615, 20.847201], [4.911436, -0.042731, 18.953262]]}}, "notes_on_the_results": {"warnings": ["Whatever its alignment is said to be, the junction has next to no gap, by HSE06's or r²SCAN's edges or at the k-points of the strained stack. Electrons can then cross between the sheets, which the stack's coarse k-mesh counts badly, so the dipole, the barriers and the type of alignment are unreliable."], "why_null": "Values of alignment, barriers_from_first_into_second_eV and rise_of_second_sheet_by_the_dipole_eV that aren't known to be sound are left out."}, "run_times": ["relaxation in r²SCAN+rVV10, in our DFT code (164 atoms): 412 s on 32 vCPUs (Intel Xeon).", "single point in r²SCAN+rVV10, in our DFT code (164 atoms): 140 s on 32 vCPUs (Intel Xeon).", "single point in r²SCAN+rVV10, in our DFT code, 2 runs (80 to 84 atoms): 53 to 54 s each on 16 vCPUs (AMD EPYC, Intel Xeon)."]}